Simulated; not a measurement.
{"series": "CHCCHCHCHO*, on the clean faces of conductors", "what_changes": "the face", "about": "These values are gathered from the members' own records, and the series may have further members that aren't given here. A pair of members is compared in the methods that have both. The methods disagree on it if two put it in opposite orders, each by more than any stated margin, and it's otherwise too close to tell if one is within that margin. Signs are counted likewise. A percentage is null where the mean size is within the margin. Agreement between methods doesn't show that they're right.", "quantities": [{"quantity": "the energy of CHCCHCHCHO(g) → CHCCHCHCHO*, in eV", "methods_and_checks": ["Plane-wave PAW DFT. rev-vdW-DF2 made the structures and vibrations, from starts that learned potentials proposed, and r²SCAN+rVV10, optB88-vdW and RPBE are single points on those structures. optB88-vdW is close kin to rev-vdW-DF2, so their agreement shows little, and RPBE has no dispersion, so it binds large fragments too weakly. A star marks what is adsorbed. Each fragment is alone in its cell on a clean face, where a film that grows is crowded and rough. Energies are electronic, with no zero-point energy unless they say so. Against 9 binding energies of H, O and small molecules on Ru, Rh and Ir, derived from measurements, the mean absolute error was 0.33 eV (29% of the mean size) in rev-vdW-DF2, 0.49 (43%) in r²SCAN+rVV10, 0.33 (29%) in optB88-vdW and 0.29 (25%) in RPBE. In rev-vdW-DF2, all of them were too strong. RPBE's error is mostly that of NH₃ and two alkanes, which it binds too weakly or not at all. In rev-vdW-DF2, 7 differences between them of over 0.2 eV (0.61 on average) were 25% off, and 100% had the right sign. So rev-vdW-DF2 missed our pass mark (0.2 eV and 25%, with differences under 50% off and 85% right in sign). Trends between faces are barely tested. No measured case had a halogen, a precursor or a large ligand, or was on Mo or a compound."], "members": [{"member": "Mo(110)", "rev-vdW-DF2": -6.22, "r²SCAN+rVV10": -6.79, "optB88-vdW": -5.96, "RPBE": -4.4}, {"member": "Pt(111)", "rev-vdW-DF2": -3.29, "r²SCAN+rVV10": -3.98, "optB88-vdW": -3.04, "RPBE": -1.43}], "agreement": {"margin": 0.05, "all methods but RPBE": {"on_each_member's_sign": {"agree": 2, "disagree": 0}, "on_each_pair's_order": {"agree": 1, "disagree": 0}}, "all methods": {"on_each_member's_sign": {"agree": 2, "disagree": 0}, "on_each_pair's_order": {"agree": 1, "disagree": 0}}, "r²SCAN+rVV10 against rev-vdW-DF2": {"on_each_member's_sign": {"agree": 2, "disagree": 0}, "on_each_pair's_order": {"agree": 1, "disagree": 0}, "mean_difference": -0.63, "mean_absolute_difference_as_percent_of_the_mean_size": 13.2, "mean_absolute_difference_in_changes_between_members_as_percent_of_their_mean_size": 4.1}, "optB88-vdW against rev-vdW-DF2": {"on_each_member's_sign": {"agree": 2, "disagree": 0}, "on_each_pair's_order": {"agree": 1, "disagree": 0}, "mean_difference": 0.255, "mean_absolute_difference_as_percent_of_the_mean_size": 5.4, "mean_absolute_difference_in_changes_between_members_as_percent_of_their_mean_size": 0.3}, "RPBE against rev-vdW-DF2": {"on_each_member's_sign": {"agree": 2, "disagree": 0}, "on_each_pair's_order": {"agree": 1, "disagree": 0}, "mean_difference": 1.84, "mean_absolute_difference_as_percent_of_the_mean_size": 38.7, "mean_absolute_difference_in_changes_between_members_as_percent_of_their_mean_size": 1.4}}}]}